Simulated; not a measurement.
{"formula": "CuHg2AlS4", "space_group": "I-4", "property": "point defect", "of": {"defect": "Mg on Al's site"}, "method": {"name": "HSE06 supercell at one k-point, with the atoms held where r²SCAN left them after a search in PBEsol, and corrected for its size", "program": "VASP 6.6.1, with our DFT code for the band gap and the permittivities, and pydefect 0.10.1 for the correction"}, "notes": ["Charges from +1 to −1 were calculated, in a supercell of 48 atoms whose images lie 10.5 Å apart. There, at one mean-value k-point, away from Γ, VASP relaxed nine defect structures with PBEsol, and then, with r²SCAN, the best at each charge that the defect held. A relaxation stops, often at its first step in the second functional, once it is predicted to gain under 4 meV more in the first or 8 meV in the second, and that gain is counted. One that runs out of steps may have up to 50 meV left. The size correction (after Kumagai and Oba) uses a static permittivity of 14.1 to 19.0 by axis, from our DFT code's perturbation theory with r²SCAN. That functional gives this crystal a direct gap of only 0.50 eV, so the permittivity is a rough one, from a coarse k-mesh that avoids the points of high symmetry.", "Only the nearest neighbours are listed, so longer bonds may be left out.", "The remaining notes are on the crystal's structure and ground state.", "r²SCAN puts Cu's and Ag's filled d levels too high, so such a compound's gap is typically 0.6 to 1.1 eV too narrow, and can close."], "caution": "Some of these results are doubtful; see the notes after them.", "structure": {"cell": {"a": 5.648, "c": 10.938}, "sites": [["Cu", "2a", 0, 0, 0], ["Hg", "2b", 0, 0, 0.5], ["Hg", "2c", 0, 0.5, 0.25], ["Al", "2d", 0, 0.5, 0.75], ["S", "8g", 0.2057, 0.2531, 0.8745]], "relaxed_in": "r²SCAN", "starting_structure": "a calculated one from the Alexandria database"}, "values": {"host_band_gap_eV": 1.33, "stable_charges": [0, -1], "transition_levels": [{"charges": "0/-1", "above_valence_band_eV": null, "below_conduction_band_eV": null}]}, "ground_state": {"method": "r²SCAN", "program": "our DFT code", "energy_above_hull_meV_per_atom": 16, "magnetic_order": "none"}, "notes_on_the_results": {"notes": ["VASP then ran HSE06 on three of the defect's structures and on the perfect cell, with the atoms held. Those are the states that were stable in r²SCAN or might become so, and the hybrid hasn't tested any other charge. The valence-band top is the perfect cell's highest level, moved by r²SCAN's step from its k-point to the true top, and the gap of 1.3 eV is HSE06's by our DFT code. These values leave out spin–orbit coupling, which narrows the ground state's gap by 0.03 eV.", "A carrier is widely spread in the hybrid. In so small a cell its exchange with itself and the size correction then make its level too deep, so that isn't settled. In our tests such acceptors came out 0.15 to 0.35 eV deeper than measured.", "As the Fermi level rises through the gap, the defect's charge goes from 0 to −1. (0/−1) isn't settled, and came out 0.27 eV above the valence-band top and 1.07 eV below the conduction-band bottom. No positive state was found to be stable in the gap (though the crossing (+1/0) lies only 0.38 eV inside the valence band).", "Counting from the valence-band top, the study from r²SCAN's energies, in the same gap, has (0/−1) at 0.07 eV.", "At a charge of −1, it has 4 S at 2.40 Å, where Al had 4 S at 2.27 Å. At a charge of 0, with one unpaired electron and 42% of the atoms' spin on three Cu and one S, it has 4 S at 2.41 Å, where Al had 4 S at 2.27 Å.", "At a charge of 0 a carrier has a wide orbital, which in so small a cell gains up to 0.12 eV too much by exchange with itself, so it may be bound that much less."], "on_the_method": {"known_error": "Only two deep acceptors' levels were checked, which were 0.06 and 0.13 eV deeper than measured."}}, "run_times": {"this_property": ["Our DFT code, r²SCAN single point (8 atoms, 4×4×4 k-mesh): 11 s on 4 vCPUs (Intel Xeon Platinum 8259CL).", "Our DFT code, HSE06 single point with band energies (8 atoms, 5×5×5 k-mesh, bands at 1 k-point): 36 s on 16 vCPUs (AMD EPYC).", "Our DFT code, r²SCAN single point with band energies (8 atoms, 5×5×5 k-mesh, bands at 4 k-points): 7 s on 4 vCPUs (Intel Xeon).", "Our DFT code, r²SCAN DFPT permittivity and Born charges with their ground state (8 atoms, 4×4×4 k-mesh): 10 min on 4 vCPUs (Intel Xeon Platinum 8259CL).", "Our DFT code, r²SCAN DFPT Γ-point phonons with their ground state (8 atoms, 4×4×4 k-mesh): 30 min on 4 vCPUs (Intel Xeon Platinum 8259CL).", "pydefect, finite-size charge corrections, 10 runs: 2 to 6 s each on 4 vCPUs (Intel Xeon), summing to 37 s.", "Its runs, timed or not, include those on the perfect crystal, and the semilocal search for the defect's structures."]}}